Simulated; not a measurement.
{"formula": "CaSb2F12", "space_group": "C2", "property": "Mössbauer parameters", "of": {"nucleus": "121Sb"}, "method": {"name": "r²SCAN+rVV10", "program": "dft", "known_error": "In our tests its isomer shifts missed 16 measured ones by 0.5 mm/s on average, and its quadrupole couplings missed 83 measured ones of various elements, three of them Sb's, by 10% in the median."}, "notes": ["The parameters are for atoms at rest. Velocities are for the γ ray of 37.13 keV. The coupling is eQVzz, for the ground level's tabulated quadrupole moment Q of −543 mb (Stone, IAEA, INDC(NDS)-0833, 2021).", "The isomer shift is against InSb, from the density at the nucleus by a straight line that is fitted to the measured shifts of 16 sites. In our tests that line put InSb itself at +0.47 mm/s, and not at zero. How well it ranks similar crystals hasn't been tested.", "Spin–orbit coupling is left out, which can move the gradients at and beside Sb. In our tests it moved some heavy elements' by next to nothing, and Bi's in Bi₂Se₃ by over half.", "The remaining notes are on the crystal's structure and ground state.", "The gap of a halide in r²SCAN+rVV10 is typically 25 to 35% too narrow, by our tests."], "caution": "The crystal's structure or ground state is in some doubt; see the notes after the results.", "values": {"sites": {"Sb": {"isomer_shift_mm_per_s": 9.82, "quadrupole_coupling_mm_per_s": -2.35, "Vzz_1e21_V_per_m2": 5.35, "asymmetry": 0.25, "Vzz_axis": "at 63° to its shortest bond (to F)"}}}, "structure": {"cell": {"a": 5.096, "b": 8.771, "c": 9.594, "beta": 100.69}, "sites": [["Ca", "2a", 0, 0, 0], ["Sb", "4c", 0.0962, 0.6661, 0.2765], ["F", "4c", 0.0956, 0.5188, 0.8573], ["F", "4c", 0.0995, 0.8121, 0.8574], ["F", "4c", 0.1589, 0.1678, 0.8576], ["F", "4c", 0.1881, 0.6643, 0.6269], ["F", "4c", 0.21, 0.0076, 0.6267], ["F", "4c", 0.2154, 0.3262, 0.6263]], "relaxed_in": "r²SCAN+rVV10", "starting_structure": "a guess, made by putting other elements into another crystal's structure, and relaxing or resizing it with learned potentials"}, "ground_state": {"method": "r²SCAN+rVV10", "program": "dft", "energy_above_hull_meV_per_atom": 7, "magnetic_order": "none"}, "notes_on_the_results": {"notes": ["By Löwdin's projections, Sb's valence shell holds 0.88 s and 1.46 p electrons, of which the p orbital along the axis of Vzz holds 0.48 electrons, and the two across it 0.49 each on average. These counts move charge from anions to cations, so they compare only between sites with like neighbours, and to about 0.03 electron. In our tests an imbalance of under 0.2 electron followed the gradient poorly. In a few test crystals an s electron was worth about −19 mm/s of shift, and a p electron +1.", "The remaining notes are on the crystal's structure and ground state.", "The crystal's relaxation began in space group P1 with 15 atoms in the primitive cell, and ended within 0.03 Å of the higher symmetry of space group C2.", "The crystal lies 7 meV per atom above another structure of this formula, one built by analogy with a form of MnSb₂F₁₂, in space group P-1."]}, "run_times": {"this_property": ["r²SCAN+rVV10 single point with electric field gradients (15 atoms, 224 k-points): 19 s on 16 vCPUs (AMD EPYC).", "r²SCAN+rVV10 single point (15 atoms, 224 k-points): 25 s on 16 vCPUs (AMD EPYC).", "Together these used 12 vCPU-minutes."]}}